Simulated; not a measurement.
{"formula": "Cs4CdGe2O7", "space_group": "P-1", "property": "effective masses", "method": {"name": "r²SCAN without spin–orbit coupling or phonons, as the bare bands' conductivity masses, averaged over each edge's carriers at 300 K", "program": "The DFT code and BoltzTraP2 26.3.1", "known_error": "We have no test on bands as narrow as its holes', whose masses depend strongly on the functional, and whose real carriers often hop as small polarons, while in our tests the electrons' masses of 12 semiconductors were 8% off HSE06's."}, "notes": ["A carrier's mass is the harmonic mean over directions.", "The distance to the next band is the least at one k-point, among the states within 0.1 eV of the edge.", "Values are capped at 50 mₑ. A heavier mass is only rough, and the interpolation's noise can make it far too light.", "Coordinates of k are in the reciprocal axes of the conventional cell.", "The remaining notes are on the crystal's structure and ground state.", "The gap in r²SCAN is typically 20 to 30% too narrow, by our tests."], "structure": {"cell": {"a": 6.786, "b": 7.431, "c": 7.61, "alpha": 112.71, "beta": 101.18, "gamma": 105.66}, "sites": [["Cs", "2i", 0.1869, 0.4265, 0.776], ["Cs", "2i", 0.4163, 0.9503, 0.7135], ["Cd", "1a", 0, 0, 0], ["Ge", "2i", 0.2857, 0.4293, 0.2777], ["O", "1h", 0.5, 0.5, 0.5], ["O", "2i", 0.037, 0.2738, 0.2801], ["O", "2i", 0.2915, 0.6553, 0.2616], ["O", "2i", 0.3238, 0.239, 0.0711]], "relaxed_in": "r²SCAN", "starting_structure": "a calculated one from the Open Quantum Materials Database"}, "values": {"electron_mass_mₑ": 0.48, "electron_masses_by_direction_mₑ": {"at 15° from [111]": 0.41, "at 12° from [1−11]": 0.49, "at 13° from [10−1]": 0.56}, "electron_density_of_states_mass_mₑ": 0.48, "effective_density_of_conduction_states_at_300_K_per_cm3": 8.2e+18, "conduction_bottom_at": "Γ", "distance_to_the_next_conduction_band_eV": 1.62, "hole_mass_mₑ": 8.7, "hole_masses_by_direction_mₑ": {"at 8° from [011]": 3.5, "at 8° from the normal to the bc plane": 20, "at 2° from [01−1]": "over 50"}, "hole_density_of_states_mass_mₑ": 11, "effective_density_of_valence_states_at_300_K_per_cm3": 8.6e+20, "valence_top_at": "zone-boundary point k = (0.5, 0, −0.5)", "distance_to_the_next_valence_band_eV": 0.31}, "ground_state": {"method": "r²SCAN", "program": "dft", "energy_above_hull_meV_per_atom": 43, "magnetic_order": "none"}, "notes_on_the_results": {"notes": ["Holes, whose edge lies at the zone-boundary point k = (0.5, 0, −0.5): 3.51 mₑ at 8° from [011], 20.0 at 8° from the normal to the bc plane and 88 at 2° from [01−1], with a harmonic mean of 8.66. Their density-of-states mass, with all bands and valleys, is 10.6 mₑ. At the edge's own wavevector, the next band lies 0.50 eV lower. Among the states within 0.1 eV of the edge, that vertical distance falls to about 0.31 eV."]}, "run_times": {"this_property": ["r²SCAN single point with band energies, 5 runs (14 atoms, 36 k-points): from 9 s (bands at 92 k-points) to 25 s (bands at 320 k-points) on 16 vCPUs (Intel Xeon), summing to 78 s.", "BoltzTraP2, band interpolation and Boltzmann transport (14 atoms, 4 bands, 572 irreducible k-points): 6 s on 4 vCPUs (AMD EPYC).", "Together these used 21 vCPU-minutes."]}}